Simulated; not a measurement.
{"formula": "Mn5Ge3", "space_group": "P6_3/mcm", "property": "surface energy and work function", "of": {"face": "(1 0 -1 0)", "termination": "Ge, with Mn at 0.38 Å beneath it as cut"}, "method": {"name": "r²SCAN on a slab", "program": "dft", "known_error": "In our r²SCAN tests on four faces of Fe and Ni, work functions were 0.25 to 1.0 eV too low, and Fe's mean surface energy matched measurement; other magnets' are untested."}, "notes": ["The slab was started in the crystal's magnetic order, and no other was tried at the face.", "The surface stress is rough: in our test on one face of a metal, it went from 0.8 to 1.9 N/m with the mesh and the thickness.", "The moments are sizes, for each element's outermost atoms, however deep those lie. Each is within a sphere whose radius is about 0.4 of its atom's shortest bond, so a change in that bond at the face changes the value by that alone.", "The cut breaks 33.4 Mn–Ge (2.54 to 2.62 Å) and 22.2 Mn–Mn (3.05 Å) bonds per nm², for the two new faces together.", "The slab is bare and stoichiometric. A learned potential (PET-OMat) chose its cut and starting positions, from which r²SCAN relaxed it. A reconstruction may have been missed, and no other thickness was tried.", "The remaining notes are on the crystal's structure and ground state.", "r²SCAN can give a metal moments that are too large, or that the real one lacks, and can choose the wrong order.", "r²SCAN's large moments on Mn made several metals' volumes over 5% too large in our tests."], "structure": {"cell": {"a": 7.19, "c": 5.002}, "sites": [["Mn", "4d", "1/3", "2/3", 0], ["Mn", "6g", 0.2413, 0, 0.25], ["Ge", "6g", 0.6052, 0, 0.25]], "relaxed_in": "r²SCAN", "starting_structure": "a calculated one from the Materials Project", "slab": {"atoms": 32, "thickness_A": 12.5, "surface_cell": {"a": 5.0, "b": 7.19, "gamma": 90.0}}}, "values": {"surface_energy_J_per_m2": 1.31, "work_function_eV": 4.76, "tensile_surface_stress_averaged_over_directions_N_per_m": 0.8, "outer_atoms_move_out_from_slab_middle_A": {"Ge": 0.2}, "moment_within_spheres_of_topmost_atoms_μB": {"Mn": 3.51}, "their_moment_within_spheres_in_the_crystal_μB": {"Mn": 2.75}}, "ground_state": {"method": "r²SCAN", "program": "dft", "energy_above_hull_meV_per_atom": 0, "magnetic_order": "ferromagnetic"}, "run_times": {"this_property": ["The learned potential PET-OMat, first guess at the structure, which DFT may not use (16 atoms): 7 s on 4 vCPUs (Intel Xeon).", "The learned potential PET-OMat, screening and relaxations of candidate slabs, 3 runs (at most 96 atoms): from 62 s (1 face) to 2.3 min (11 faces) on 16 vCPUs, summing to 4.5 min.", "r²SCAN relaxation in a fixed cell, 4 runs (spin-polarised, cell with vacuum): from 99 s (32 atoms, 48 k-points, 5 steps) to 5.3 min (80 atoms, 18 k-points, 5 steps) on 16 vCPUs, summing to 12 min.", "r²SCAN single point, 7 runs (spin-polarised): from 24 s (16 atoms, 832 k-points) to 5.5 min (16 atoms, 1,120 k-points) on 16 vCPUs (AMD EPYC), summing to 17 min.", "Together these used 9.0 vCPU-hours.", "These runs were for 4 cuts of its faces together."]}}